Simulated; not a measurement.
{"material": "amorphous Lu₀.₇Zr₀.₃O₁.₆₅ on 4H-SiC", "family": "amorphous insulators on GaN and silicon carbide", "design": {"channel": "4H-SiC", "host": "Lu", "guest": "Zr", "share": 0.3, "nitrogen": 0}, "what": "one cell of amorphous Lu₀.₇Zr₀.₃O₁.₆₅", "formula": "Lu26Zr11O61", "method": "Quenched from the melt with the learned potential PET-MAD, which also gave the vibrations, and relaxed with its cell in r²SCAN (our DFT code). The gap with vibrations is from one snapshot, so its difference from the gap at rest is noisy. A gap is at Γ. It passes over one filled level for every 20 anions, and up to as many empty ones that are spread over fewer than ten atoms. The optical permittivity is from r²SCAN in VASP.", "check_against_measurements": {"summary": "Barriers for holes were compared with 18 photoemission values from three groups, mostly of simple oxides on GaN. A change of insulator within one group's values was 0.63 eV off, against 1.03 eV for predicting no change, but among the metal oxides alone it was hardly better than predicting no change. Barriers for electrons failed the same check (1.6 eV off, no better than no change), and oxynitrides, the interface's own dipole and the other properties are unchecked.", "properties": {"barrier for holes": {"bar": "missed, with an error in a change of 0.63 eV, where 0.5 was allowed and predicting no change gives 1.03", "least_change_taken_as_resolved": "0.65 eV"}}, "failed": {"barrier for electrons": "an error in a change of 1.63 eV, against a bar of 0.50 and 1.60 for predicting no change"}}, "known_limit": "Against 12 measured cases on GaN and SiC, ten of this method's conduction edges were within about 0.8 eV, as often high as low. MgO's was about 3 eV too low, and that of an oxide of Al and Ti 1.5 eV too high. So a change in the barrier for electrons between insulators was no better than predicting none.", "caveats": ["By our own rule, a cell is partly crystallised if its cations' strongest Bragg peak is over half a perfect crystal's. Glassy ones have 0.15 to 0.4 of it, and some lie between.", "The hybrid's gaps of these glasses can miss those of real films by about 2 eV either way. Silica's is 9.9 eV against a measured 8.9 (Afanas'ev and Stesmans, 2000), and MgO's barriers on GaN are 2.3 eV for holes and 0.1 for electrons, against a measured 1.2 and 2.8 (Supardan and colleagues, 2019)."], "quench_ps": 13.8, "partly_crystallised": false, "density_g_cm3": 8.066, "optical_permittivity_zz": 3.849, "gap_ev": {"r2scan": 4.25, "hse06": 5.362, "dielectric_dependent_pbe0": 6.196, "dielectric_dependent_pbe0_with_vibrations": 5.789}, "cations": {"Lu": {"anions_around": 6.423, "median_bond_angstrom": 2.246}, "Zr": {"anions_around": 5.909, "median_bond_angstrom": 2.106}}, "largest_force_left_ev_angstrom": 0.047, "structure_from_learned_potential": {"lattice_angstrom": [[11.036, 0.0, 0.0], [0.0, 11.036, 0.0], [0.0, 0.0, 11.036]], "sites_fractional": [["O", 0.6462, 0.3207, 0.2403], ["O", 0.3609, 0.0269, 0.3045], ["O", 0.3515, 0.459, 0.7611], ["O", 0.4727, 0.7303, 0.3975], ["Lu", 0.06, 0.9862, 0.7133], ["Zr", 0.4186, 0.0969, 0.1535], ["O", 0.157, 0.4481, 0.2632], ["Lu", 0.5044, 0.5462, 0.4848], ["Lu", 0.8656, 0.7578, 0.1791], ["O", 0.914, 0.3837, 0.3371], ["O", 0.3396, 0.2322, 0.47], ["Lu", 0.9828, 0.2256, 0.5136], ["O", 0.2137, 0.9631, 0.8374], ["O", 0.9401, 0.8411, 0.8195], ["O", 0.4486, 0.5048, 0.2838], ["Lu", 0.7933, 0.648, 0.4912], ["Zr", 0.7373, 0.3719, 0.3943], ["O", 0.3982, 0.207, 0.7105], ["Lu", 0.7328, 0.3428, 0.6853], ["Zr", 0.7255, 0.216, 0.1005], ["O", 0.0049, 0.1007, 0.8658], ["O", 0.1548, 0.1327, 0.6015], ["Lu", 0.2078, 0.652, 0.6018], ["O", 0.6314, 0.0132, 0.4493], ["Zr", 0.5073, 0.4076, 0.136], ["Lu", 0.3069, 0.8269, 0.3345], ["Zr", 0.5653, 0.0369, 0.8472], ["O", 0.5809, 0.359, 0.5215], ["Lu", 0.9824, 0.2959, 0.8931], ["O", 0.7113, 0.0948, 0.9639], ["O", 0.6229, 0.343, 0.9979], ["O", 0.3921, 0.2684, 0.2043], ["O", 0.9337, 0.9118, 0.0897], ["Lu", 0.8698, 0.9882, 0.9321], ["Lu", 0.3086, 0.3826, 0.3471], ["Lu", 0.4749, 0.6224, 0.7853], ["Zr", 0.7464, 0.7663, 0.7467], ["O", 0.941, 0.0193, 0.5635], ["Lu", 0.5423, 0.8445, 0.5319], ["O", 0.6399, 0.1786, 0.723], ["O", 0.8347, 0.1236, 0.2262], ["Zr", 0.2333, 0.0812, 0.437], ["Lu", 0.2541, 0.3218, 0.6439], ["Lu", 0.9658, 0.4867, 0.678], ["Lu", 0.02, 0.8273, 0.4571], ["O", 0.1228, 0.7402, 0.0085], ["O", 0.7577, 0.8338, 0.5671], ["O", 0.6873, 0.8175, 0.2247], ["O", 0.1793, 0.3056, 0.8357], ["O", 0.5263, 0.9853, 0.6672], ["O", 0.1772, 0.6965, 0.4116], ["O", 0.93, 0.2829, 0.6952], ["O", 0.6145, 0.6667, 0.6177], ["O", 0.0958, 0.1791, 0.3497], ["O", 0.8389, 0.4208, 0.8429], ["Lu", 0.5069, 0.1707, 0.5594], ["Lu", 0.0292, 0.3399, 0.1713], ["O", 0.3879, 0.7827, 0.1638], ["O", 0.6075, 0.5593, 0.0886], ["Zr", 0.723, 0.9883, 0.2921], ["O", 0.9941, 0.6432, 0.5576], ["O", 0.6396, 0.6889, 0.8736], ["O", 0.8893, 0.9132, 0.3267], ["O", 0.4538, 0.8949, 0.8726], ["Zr", 0.7182, 0.5261, 0.9355], ["O", 0.6025, 0.4616, 0.7929], ["O", 0.5999, 0.0705, 0.1778], ["O", 0.8706, 0.3079, 0.0578], ["O", 0.0869, 0.1789, 0.084], ["O", 0.4479, 0.145, 0.9542], ["O", 0.1121, 0.5805, 0.7815], ["O", 0.3549, 0.947, 0.5099], ["O", 0.1494, 0.8429, 0.6194], ["O", 0.8131, 0.467, 0.5537], ["O", 0.3188, 0.4905, 0.5145], ["O", 0.7799, 0.2189, 0.5035], ["Lu", 0.4741, 0.3201, 0.8517], ["Lu", 0.0484, 0.5332, 0.3933], ["O", 0.9207, 0.6719, 0.3393], ["O", 0.3826, 0.7304, 0.6507], ["O", 0.1386, 0.9369, 0.3464], ["O", 0.0891, 0.4017, 0.5448], ["Lu", 0.2997, 0.8255, 0.9947], ["O", 0.7323, 0.9469, 0.7902], ["Lu", 0.7571, 0.0375, 0.6042], ["Lu", 0.5419, 0.6865, 0.22], ["Zr", 0.9995, 0.6841, 0.9025], ["Lu", 0.3366, 0.9115, 0.7014], ["O", 0.8586, 0.64, 0.0168], ["O", 0.6735, 0.5536, 0.3737], ["O", 0.3775, 0.4062, 0.0021], ["O", 0.0765, 0.4491, 0.0021], ["Lu", 0.2079, 0.1258, 0.9388], ["O", 0.3372, 0.646, 0.9169], ["O", 0.2784, 0.0077, 0.0754], ["Zr", 0.2344, 0.4889, 0.9134], ["Lu", 0.0203, 0.0383, 0.2179], ["O", 0.8552, 0.6302, 0.7617]]}, "structure_after_r2scan": {"lattice_angstrom": [[11.054, -0.132, 0.06], [-0.132, 10.839, 0.183], [0.06, 0.183, 11.223]], "sites_fractional": [["O", 0.6456, 0.3203, 0.241], ["O", 0.3617, 0.0137, 0.3071], ["O", 0.3604, 0.4597, 0.7476], ["O", 0.4594, 0.7376, 0.3885], ["Lu", 0.0641, 0.9903, 0.712], ["Zr", 0.4175, 0.091, 0.1542], ["O", 0.1387, 0.4513, 0.2581], ["Lu", 0.4944, 0.5365, 0.472], ["Lu", 0.8664, 0.75, 0.1803], ["O", 0.9071, 0.3691, 0.3616], ["O", 0.3359, 0.2371, 0.4661], ["Lu", 0.9766, 0.2305, 0.5162], ["O", 0.2145, 0.9623, 0.8397], ["O", 0.9506, 0.8367, 0.8246], ["O", 0.4413, 0.5019, 0.2727], ["Lu", 0.7806, 0.6447, 0.4888], ["Zr", 0.7238, 0.3673, 0.3991], ["O", 0.3795, 0.1929, 0.7124], ["Lu", 0.7347, 0.3374, 0.6934], ["Zr", 0.7286, 0.2214, 0.1031], ["O", 0.0156, 0.1024, 0.8659], ["O", 0.1476, 0.1416, 0.5954], ["Lu", 0.2141, 0.6684, 0.6], ["O", 0.6425, 0.9925, 0.4416], ["Zr", 0.5048, 0.405, 0.1277], ["Lu", 0.2986, 0.82, 0.3098], ["Zr", 0.5836, 0.036, 0.8569], ["O", 0.5723, 0.3541, 0.5166], ["Lu", 0.984, 0.2985, 0.9066], ["O", 0.727, 0.0922, 0.9737], ["O", 0.6222, 0.3393, 0.0004], ["O", 0.3847, 0.2628, 0.2001], ["O", 0.9403, 0.9106, 0.0959], ["Lu", 0.8831, 0.9852, 0.9364], ["Lu", 0.2945, 0.3797, 0.3346], ["Lu", 0.4875, 0.6269, 0.7723], ["Zr", 0.7835, 0.773, 0.7559], ["O", 0.9406, 0.0124, 0.5639], ["Lu", 0.5338, 0.8375, 0.532], ["O", 0.614, 0.1933, 0.7489], ["O", 0.8445, 0.1295, 0.2263], ["Zr", 0.2342, 0.0772, 0.4431], ["Lu", 0.2501, 0.3251, 0.6366], ["Lu", 0.967, 0.4903, 0.6803], ["Lu", 0.0117, 0.8343, 0.4635], ["O", 0.1237, 0.7416, 0.0186], ["O", 0.7631, 0.8208, 0.5806], ["O", 0.6905, 0.8141, 0.2175], ["O", 0.1806, 0.3091, 0.8356], ["O", 0.5527, 0.984, 0.6708], ["O", 0.1698, 0.6996, 0.4118], ["O", 0.9295, 0.2825, 0.6966], ["O", 0.5928, 0.6513, 0.5926], ["O", 0.0983, 0.1863, 0.3443], ["O", 0.8289, 0.3998, 0.8501], ["Lu", 0.495, 0.1638, 0.5671], ["Lu", 0.0119, 0.3166, 0.2051], ["O", 0.3888, 0.7773, 0.151], ["O", 0.6016, 0.5634, 0.0783], ["Zr", 0.7268, 0.9843, 0.2859], ["O", 0.9806, 0.6532, 0.5622], ["O", 0.6519, 0.6969, 0.8586], ["O", 0.8909, 0.911, 0.3275], ["O", 0.4583, 0.9005, 0.8761], ["Zr", 0.7233, 0.5253, 0.9316], ["O", 0.6056, 0.4638, 0.7952], ["O", 0.6008, 0.0725, 0.1796], ["O", 0.8726, 0.329, 0.0713], ["O", 0.0788, 0.1853, 0.0788], ["O", 0.4542, 0.1394, 0.9603], ["O", 0.1244, 0.5908, 0.7644], ["O", 0.3756, 0.9938, 0.5293], ["O", 0.1582, 0.8623, 0.606], ["O", 0.8055, 0.4684, 0.5598], ["O", 0.3081, 0.4911, 0.5024], ["O", 0.767, 0.2133, 0.5197], ["Lu", 0.4752, 0.3122, 0.8463], ["Lu", 0.0468, 0.5379, 0.3979], ["O", 0.9132, 0.6645, 0.3412], ["O", 0.3843, 0.7521, 0.6519], ["O", 0.1393, 0.9393, 0.3486], ["O", 0.084, 0.4059, 0.5466], ["Lu", 0.3002, 0.8239, 0.9873], ["O", 0.7504, 0.956, 0.7921], ["Lu", 0.7539, 0.0271, 0.5989], ["Lu", 0.5413, 0.6834, 0.2149], ["Zr", 0.012, 0.658, 0.9197], ["Lu", 0.3503, 0.9349, 0.712], ["O", 0.8588, 0.635, 0.0266], ["O", 0.6676, 0.5497, 0.3654], ["O", 0.3786, 0.4051, 0.9932], ["O", 0.07, 0.4793, 0.9664], ["Lu", 0.2067, 0.1263, 0.9405], ["O", 0.3415, 0.6508, 0.8998], ["O", 0.2685, 0.004, 0.0825], ["Zr", 0.2445, 0.4891, 0.8944], ["Lu", 0.0275, 0.0324, 0.2166], ["O", 0.8629, 0.6146, 0.7925]]}, "run_times": ["r²SCAN and HSE06 on the channel's crystal in our DFT code (8 atoms): 8 s on 16 vCPUs (Intel Xeon).", "melt, quench and vibrations of the glass with PET-MAD, 6 runs (98 atoms): 1,719 to 1,880 s each on 4 vCPUs (AMD EPYC).", "r²SCAN relaxation of the glass in our DFT code, 6 runs (98 atoms): 248 to 1,108 s each on 16 vCPUs (AMD EPYC, Intel Xeon).", "levels of the glass in our DFT code, once with HSE06 and twice with dielectric-dependent PBE0, 6 runs (98 atoms): 368 to 1,515 s each on 16 vCPUs (AMD EPYC, Intel Xeon).", "melt and quench of the insulator on the channel with PET-MAD, 10 runs (270 atoms): 746 to 1,588 s each on 16 vCPUs (AMD EPYC, Intel Xeon).", "r²SCAN relaxation of the stack in our DFT code, 10 runs (366 atoms): 353 to 1,297 s each on 16 vCPUs (Intel Xeon)."]}